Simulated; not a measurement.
{"formula": "CaLa2InC", "space_group": "P4/mmm", "property": "orbital make-up of the electronic states", "method": {"name": "r²SCAN, with Löwdin's projections of the states", "program": "our DFT code", "known_error": "In our tests on 61 crystals, our DFT code and VASP agreed within 0.05 eV on a centre and 1 point on a share nine times in ten, but another choice of orbitals often changes a share by 10 to 60% of itself, and typically moves a centre by 0.1 eV, or by 0.3 for an early metal's d and 0.7 for a metal's p."}, "notes": ["Our DFT code projects the states on free atoms' orbitals, made orthogonal by Löwdin's method, and our own script averages over energy, so counts and shares are approximate.", "A shell's centre is the mean energy of the middle 80% of its filled states, over all its element's atoms, and its marks are the means around their 10% and 90% points. Its count includes its share of the bonds, so a formally empty shell has one too.", "Energies are from the Fermi level, and states are counted down to −12 eV, or −17 for La 5d, In 5s, In 5p and C 2p. A shell may have gaps between its marks, so its centre is a mean and needn't be a level. Weight in a distant band can pull a mark far out, and the centre too.", "Densities of states are of both spins, and are converged to about 5%, except beside narrow peaks and in dips. Those at the Fermi level are averaged over about 0.1 eV, so beside a steep edge they take in its tail.", "The rest of the states lies in shells that aren't named, such as most elements' outer s, or in no orbital, as between the atoms. Most metals' empty p shells aren't projected on, so their neighbours' counts and shares take in part of that weight.", "The empty d shell of Ca is projected on for the shares, and not for the counts.", "The d shells of Ca and La are wide enough to take in part of the neighbours' states, so their weight in the filled states and at the Fermi level can be too high.", "The f shell of La is empty in the free atom, so its count is mixed in from other states, and its weight in the filled states and at the Fermi level depends much on the projection.", "These states are calculated without spin–orbit coupling, which would split In 5p."], "structure": {"cell": {"a": 5.201, "c": 5.122}, "sites": [["Ca", "1a", 0, 0, 0], ["La", "2e", 0, 0.5, 0.5], ["In", "1c", 0.5, 0.5, 0], ["C", "1b", 0, 0, 0.5]], "relaxed_in": "r²SCAN", "starting_structure": "a calculated one from the Alexandria database"}, "values": {"filled_shells": {"La 5d": {"electrons_per_atom": 2.1, "centre_eV": null, "lower_mark_eV": null, "upper_mark_eV": -0.2}, "La 4f": {"electrons_per_atom": 0.2, "centre_eV": -0.83, "lower_mark_eV": -3.9, "upper_mark_eV": -0.1}, "In 5s": {"electrons_per_atom": 1.3, "centre_eV": -4.77, "lower_mark_eV": -5.1, "upper_mark_eV": -4.1}, "In 5p": {"electrons_per_atom": 2.6, "centre_eV": -0.64, "lower_mark_eV": -2.0, "upper_mark_eV": -0.1}, "C 2p": {"electrons_per_atom": 3.4, "centre_eV": -1.34, "lower_mark_eV": -2.6, "upper_mark_eV": -0.2}}, "states_at_the_fermi_level_per_eV_per_atom": 1.02, "mean_states_per_eV_per_atom_in_ranges_from_the_fermi_level": {"−1.5 to 0 eV": 1.01, "−0.3 to 0 eV": 1.56, "0 to 0.3 eV": 0.59, "0 to 1.5 eV": 0.41}, "shares_at_the_fermi_level_percent": {"La 5d": 33, "In 5p": 33, "C 2p": 16, "Ca 3d": 7, "La 4f": 4, "the rest": 6}, "states_at_the_fermi_level_per_eV_per_atom_of_its_element": {"Ca 3d": 0.37, "La 5d": 0.85, "La 4f": 0.11, "In 5s": 0.023, "In 5p": 1.69, "C 2p": 0.82}}, "ground_state": {"method": "r²SCAN", "program": "our DFT code", "energy_above_hull_meV_per_atom": 89, "magnetic_order": "none"}, "notes_on_the_results": {"notes": ["Part of La 5d lies far down, among the s bands, which pull its lower mark down to −6.7 eV, and can pull its centre too, which comes out at −1.47 eV, so neither is given as a value.", "Within 1.5 eV of the Fermi level the density of states, per eV and atom and averaged over about 0.1 eV, is highest (1.74) at −0.25 eV. It stays above half of that from −1.03 to +0.08 eV. Within 1.5 eV of the Fermi level it is lowest (0.15) at +0.45 eV."]}, "run_times": {"this_property": ["Our DFT code, r²SCAN single point with density of states, 2 runs (5 atoms, 7×7×7 k-mesh, 13×13×13 k-mesh for the density of states): 49 to 64 s each on 4 vCPUs (Intel Xeon).", "Of these, the runs added for the analysis of the shells (methods run: r²SCAN) used 4.3 vCPU-minutes.", "Of these, the runs added for the analysis of the Fermi level (methods run: r²SCAN) used 3.3 vCPU-minutes.", "A calculation may also rest on runs that weren't added for it."]}}